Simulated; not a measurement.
{"formula": "Cs4Ca3H10", "space_group": "I4/mmm", "property": "orbital make-up of the electronic states", "method": {"name": "r²SCAN, with Löwdin's projections of the states", "program": "our DFT code", "known_error": "In our tests on 61 crystals, our DFT code and VASP agreed within 0.05 eV on a centre and 1 point on a share nine times in ten, but another choice of orbitals often changes a share by 10 to 60% of itself, and typically moves a centre by 0.1 eV, or by 0.3 for an early metal's d and 0.7 for a metal's p."}, "notes": ["Our DFT code projects the states on free atoms' orbitals, made orthogonal by Löwdin's method, and our own script averages over energy, so counts and shares are approximate.", "A shell's centre is the mean energy of the middle 80% of its filled states, over all its element's atoms, and its marks are the means around their 10% and 90% points. Its count includes its share of the bonds, so a formally empty shell has one too.", "Energies are from the valence-band top, and states are counted down to −12 eV, or −17 for Cs 5p. A shell may have gaps between its marks, so its centre is a mean and needn't be a level. Weight in a distant band can pull a mark far out, and the centre too.", "The shares of the highest filled and the lowest empty state are means over any states that are degenerate with them. Those within 0.3 eV can differ, since a flatter band nearby can outweigh that state.", "The rest of the states lies in shells that aren't named, such as most elements' outer s, or in no orbital, as between the atoms. At the lowest empty state it is so large that the named shells are a poor description. Most metals' empty p shells aren't projected on, so their neighbours' counts and shares take in part of that weight.", "The empty d shell of Ca is projected on for the shares, and not for the counts.", "The empty d shell of Cs isn't projected on, so the other atoms' shares take in part of that weight.", "The d shell of Ca is wide enough to take in part of the neighbours' states, so its weight in the filled states can be too high.", "These states are calculated without spin–orbit coupling, which would split Cs 5p.", "The remaining notes are on the crystal's structure and ground state.", "The gap in r²SCAN is typically 20 to 30% too narrow, by our tests."], "structure": {"cell": {"a": 4.598, "c": 33.935}, "sites": [["Cs", "4e", 0, 0, 0.2966], ["Cs", "4e", 0, 0, 0.4321], ["Ca", "2a", 0, 0, 0], ["Ca", "4e", 0, 0, 0.136], ["H", "4c", 0, 0.5, 0], ["H", "4e", 0, 0, 0.0678], ["H", "4e", 0, 0, 0.2034], ["H", "8g", 0, 0.5, 0.1362]], "relaxed_in": "r²SCAN", "starting_structure": "a calculated one from the Alexandria database"}, "values": {"filled_shells": {"Cs 5p": {"electrons_per_atom": 6.0, "centre_eV": -7.59, "lower_mark_eV": -7.9, "upper_mark_eV": -7.3}, "H 1s": {"electrons_per_atom": 1.6, "centre_eV": -0.78, "lower_mark_eV": -1.7, "upper_mark_eV": -0.3}}, "shares_within_0.3_eV_of_the_valence_band_top_percent": {"H 1s": 82, "Ca 3d": 7, "the rest": 11}, "shares_within_0.3_eV_of_the_conduction_band_bottom_percent": {"Ca 3d": 63, "H 1s": 1, "the rest": 36}, "shares_of_the_highest_filled_state_percent": {"H 1s": 89, "Ca 3d": 3, "the rest": 8}, "shares_of_the_lowest_empty_state_percent": {"Ca 3d": 60, "the rest": 40}}, "ground_state": {"method": "r²SCAN", "program": "our DFT code", "energy_above_hull_meV_per_atom": 4, "magnetic_order": "none"}, "notes_on_the_results": {"notes": ["The highest energy at which Cs 5p holds most of the states is −7.20 eV, and the next band begins 4.40 eV above that."]}, "run_times": {"this_property": ["Our DFT code, r²SCAN single point with density of states, 2 runs (17 atoms, 6×6×6 k-mesh, 12×12×12 k-mesh for the density of states): 21 to 24 s each on 16 vCPUs (AMD EPYC).", "Of these, the runs added for the analysis of the shells (methods run: r²SCAN) used 6.4 vCPU-minutes.", "Of these, the runs added for the analysis of the band edges (methods run: r²SCAN) used 5.6 vCPU-minutes.", "A calculation may also rest on runs that weren't added for it."]}}